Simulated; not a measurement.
{"formula": "CaAl4Si2O11", "space_group": "Cc", "property": "relaxed structure and formation energy", "method": {"name": "r²SCAN", "program": "dft", "known_error": "On oxides and halides in our tests, it missed measured formation enthalpies by 0.07 eV per atom and volumes by 1% on average. Its competing phases and elements may have used any of our builds. Put on one zero, their energies agreed within 0.13 meV per atom in nine of ten, but about one magnetic run in fifty ended in another state."}, "notes": ["A learned potential took the relaxation's first steps, and DFT finished it. No distortion of lower symmetry was looked for, except any that an order of spins or orbitals brings, so the crystal may be unstable against one.", "The hull is built from a list of measured and predicted phases of these elements, in the same method. Most of those were relaxed by a learned potential and then loosely by DFT, which in a few left the potential's cell as it was.", "A label such as Al1 counts that element's sites, in the structure's order.", "The formation energy is relative to fcc Ca, fcc Al, diamond Si and O₂ molecules.", "Our list of phases has no other structure of this formula, so none was compared.", "The relaxed crystal is itself among the listed phases, one from the Materials Project.", "The gap in r²SCAN is typically 20 to 30% too narrow, by our tests."], "values": {"formation_energy_eV_per_atom": -3.187, "energy_above_hull_meV_per_atom": 77, "cohesive_energy_eV_per_atom": 6.36, "band_gap_eV": 6.33, "gap_is_direct": false, "least_direct_gap_eV": 6.49, "density_g_per_cm3": 3.91, "volume_Å3_per_atom": 8.98, "magnetic_order": "none", "dimensions_of_bonding": 3, "is_polar": true, "nearest_neighbours_Å": {"Al–O": 1.72, "Si–O": 1.75, "Ca–O": 2.57}, "neighbours": {"Ca": "12 O at 2.57 to 2.74 Å [CaO₁₂ anticuboctahedron]", "Al1": "5 O (4 at 1.72 to 1.93 and 1 at 2.46 Å) [distorted AlO₅ trigonal bipyramid]", "Al2 and Al4": "6 O at 1.86 to 1.94 Å [AlO₆ octahedron, angles 79 to 101°]", "Al3": "6 O (1 at 1.86, 4 at 1.87 and 1 at 1.91 Å) [AlO₆ octahedron, angles 82 to 99°]", "Si1 and Si2": "6 O at 1.75 to 1.86 Å [SiO₆ octahedron, angles 83 to 98°]", "O1": "3 Al (1 at 1.73 and 2 at 1.94 Å) and 2 Ca at 2.71 and 2.73 Å", "O2": "2 Si at 1.79 Å and 2 Al at 1.86 and 2.46 Å", "O3, O5, O8 and O10": "1 Si at 1.75 to 1.76 Å, 2 Al at 1.86 to 1.87 Å and 1 Ca at 2.57 to 2.70 Å", "O4 and O9": "3 Al at 1.72 to 1.94 Å and 2 Ca at 2.70 to 2.74 Å", "O6 and O7": "2 Si at 1.80 to 1.81 Å, 1 Al at 1.91 to 1.93 Å and 1 Ca at 2.58 to 2.73 Å", "O11": "2 Si at 1.86 Å and 2 Al at 1.91 and 1.93 Å"}, "shortest_distances_of_other_pairs_Å": {"Al–Al": 2.6, "Si–Si": 2.67, "Al–Si": 2.68, "Ca–Al": 3.15, "Ca–Si": 3.46}, "lowest_mixture_of_other_formulas": [{"formula": "Al2SiO5", "space_group": "P-1", "share_of_atoms": 0.444, "formation_energy_eV_per_atom": -3.207, "structure_is_from": "the Materials Project"}, {"formula": "Ca3Al2Si3O12", "space_group": "Ia-3d", "share_of_atoms": 0.37, "formation_energy_eV_per_atom": -3.313, "structure_is_from": "the Materials Project"}, {"formula": "Al2O3", "space_group": "R-3c", "share_of_atoms": 0.185, "formation_energy_eV_per_atom": -3.308, "structure_is_from": "the Materials Project"}], "energy_above_that_mixture_meV_per_atom": 77}, "structure": {"cell": {"a": 5.425, "b": 9.386, "c": 12.691, "beta": 90.18}, "sites": [["Ca", "4a", 0.0002, 0.1662, 0.0004], ["Al", "4a", 0.0007, 0.1673, 0.5258], ["Al", "4a", 0.0083, 0.497, 0.1092], ["Al", "4a", 0.2544, 0.251, 0.7572], ["Al", "4a", 0.4956, 0.0026, 0.4045], ["Si", "4a", 0.0026, 0.0019, 0.2575], ["Si", "4a", 0.249, 0.2483, 0.2574], ["O", "4a", 0.0024, 0.3494, 0.5072], ["O", "4a", 0.0116, 0.1634, 0.3317], ["O", "4a", 0.0164, 0.3229, 0.1785], ["O", "4a", 0.2292, 0.4225, 0.0031], ["O", "4a", 0.2302, 0.0822, 0.8346], ["O", "4a", 0.24, 0.087, 0.1802], ["O", "4a", 0.2665, 0.4116, 0.3323], ["O", "4a", 0.2741, 0.4191, 0.6779], ["O", "4a", 0.2751, 0.0779, 0.5106], ["O", "4a", 0.489, 0.1769, 0.3339], ["O", "4a", 0.4948, 0.3352, 0.178]], "relaxed_in": "r²SCAN", "before_relaxation": {"source": "a calculated one from the Alexandria database", "space_group": "Cc", "cell": {"a": 5.48, "b": 9.482, "c": 12.821, "beta": 90.24}, "sites": [["Ca", "4a", 0, 0.166, 0], ["Al", "4a", 0.0007, 0.1674, 0.5253], ["Al", "4a", 0.0085, 0.4969, 0.1094], ["Al", "4a", 0.2544, 0.2509, 0.757], ["Al", "4a", 0.4954, 0.0029, 0.4043], ["Si", "4a", 0.0027, 0.002, 0.2573], ["Si", "4a", 0.249, 0.2484, 0.2572], ["O", "4a", 0.0025, 0.3496, 0.5072], ["O", "4a", 0.0117, 0.1636, 0.3316], ["O", "4a", 0.0161, 0.3229, 0.1785], ["O", "4a", 0.229, 0.4223, 0.0031], ["O", "4a", 0.2302, 0.0822, 0.8346], ["O", "4a", 0.2399, 0.0871, 0.1799], ["O", "4a", 0.2669, 0.4117, 0.3324], ["O", "4a", 0.274, 0.419, 0.6779], ["O", "4a", 0.2753, 0.078, 0.5106], ["O", "4a", 0.4893, 0.1772, 0.3339], ["O", "4a", 0.4949, 0.3352, 0.1778]]}}, "notes_on_the_results": {"notes": ["Through its 12 O, Ca shares faces with 6 Al, edges with 5 Al and 4 Si, and corners with 6 Ca. Through its 5 O, Al1 shares edges with 3 Ca, and corners with 8 Al (Al–O–Al 119 to 149°) and 4 Si. Through their 6 O, Al2 and Al4 each share faces with 3 Ca and 1 Al, and corners with 5 Al (Al–O–Al 124 to 149°) and 4 Si. Through its 6 O, Al3 shares edges with 2 Ca and 4 Si, and corners with 6 Al (Al–O–Al 119 to 124°). Through its 6 O, each Si shares edges with 2 Ca, 2 Al and 2 Si, and corners with 6 Al.", "No moments survive from a start with parallel spins.", "The band gap is indirect, from the zone-boundary point k = (0, 1, 0) to Γ. The least direct gap lies at Γ. Here k is in the reciprocal axes of the conventional cell."]}, "run_times": {"relaxation_and_ground_state": ["The learned potential PET-MAD, first guess at the structure, which DFT may not use (36 atoms): 16 s on 4 vCPUs (Intel Xeon).", "r²SCAN single point, 2 runs (36 atoms): 24 s (32 k-points, spin-polarised) and 24 s (120 k-points) on 16 vCPUs (Intel Xeon).", "r²SCAN relaxation (36 atoms, 32 k-points, 5 steps): 26 s on 16 vCPUs (Intel Xeon).", "r²SCAN single point with band energies, 3 runs (36 atoms, 32 k-points): from 14 s (bands at 35 k-points) to 41 s (bands at 78 k-points) on 16 vCPUs, summing to 77 s.", "Together these used 41 vCPU-minutes."]}}